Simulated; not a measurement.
{"formula": "Na2CaV4O12", "space_group": "P4/nbm", "property": "Bader charges", "method": {"name": "r²SCAN, with Bader's analysis of the density", "program": "our DFT code", "known_error": "In our tests on over 100 crystals, our DFT code's and VASP's mean charges of an element differed by 0.01 e in the median, and by about 0.3 e at most, in perchlorates, where our DFT code's match a calculation with all the electrons."}, "notes": ["Sites are numbered by element in the order of the structure's list, and are given only where an element's atoms differ by 0.05 e or more.", "A Bader charge is not an oxidation state: in a salt it's usually smaller, and in an alloy it also counts how the atoms share the space.", "Our own script averages the atoms' charges, and gives any maximum of the density on a bond between two like atoms of a non-metal or metalloid to those atoms.", "The remaining notes are on the crystal's structure and ground state.", "In a chromate or an alkali metal's vanadate, the gap in r²SCAN can be too wide, as four were by 15 to 23% in our tests."], "structure": {"origin_choice": 2, "cell": {"a": 10.351, "c": 4.943}, "sites": [["Na", "4e", 0, 0, 0], ["Ca", "2a", 0.25, 0.25, 0], ["V", "8l", 0.527, 0.25, 0.5], ["O", "8m", 0.1291, 0.8709, 0.3502], ["O", "16n", 0.0604, 0.1834, 0.2594]], "relaxed_in": "r²SCAN", "starting_structure": "a calculated one from the Materials Project"}, "values": {"mean_charges_e": {"Na": 0.9, "Ca": 1.68, "V": 2.27, "O": -1.04}, "charges_of_unlike_sites_e": {"O1": -1.12, "O2": -1.01}, "mean_basin_volumes_Å3": {"Na": 8.6, "Ca": 11.7, "V": 7.5, "O": 16.8}}, "ground_state": {"method": "r²SCAN", "program": "our DFT code", "energy_above_hull_meV_per_atom": 0, "magnetic_order": "none"}, "run_times": {"this_property": ["Our DFT code, r²SCAN single point with Bader charges (38 atoms, 72 k-points): 17 s on 16 vCPUs (AMD EPYC)."]}}